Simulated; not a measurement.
{"reaction": "Ta(NEt)(OiPr)3 → Ta(NEt)(OiPr)2 + OiPr", "what": "Loss of OiPr from (ethylimido)triisopropoxotantalum as a radical, in the gas", "ligands": {"NEt": "ethylimido", "OiPr": "isopropoxo"}, "about": "Each species is calculated as one uncharged molecule in vacuum, in its lowest form found, whatever its form in a real solid, liquid or vapour. Molecules are chosen to fill series, and some have never been made.", "series": ["Loss of X from Ta(NEt)X3 as a radical, in the gas", "Loss of OiPr from Ta(OiPr)3Z (Z doubly bound) as a radical, in the gas"], "method": {"program": "The DFT code, in Gaussian basis sets, with all electrons and scalar relativity (X2C).", "structures": "Shapes, conformers and spins were searched with the learned potential OrbMol-v2. The lowest few of each spin were then relaxed in PBE0-D3(BJ), which also gave the harmonic vibrations. That used x2c-TZVPPall on C and H, and the energies' basis on other atoms.", "energies": "Single points on those structures, each with a search for lower electronic states, in x2c-TZVPPall (quadruple zeta from K on) with added diffuse functions, and with no counterpoise correction. Open shells are unrestricted, and so is a singlet where that lowers it. Each species has the spin that is lowest in ωB97M-V, which is the main method. ωB97M(2) is a double hybrid. Its second-order term can fail badly for a partly filled d shell, above all in the first row.", "CCSD(T)": "On restricted Hartree–Fock orbitals, in x2c-TZVPPall, plus MP2's change on going to x2c-QZVPPall with added diffuse functions. Hf to Hg instead have cc-pwCVTZ-PP and cc-pwCVQZ-PP, with core potentials. The valence is correlated, with any shells just under it, and the rest is frozen. It isn't extrapolated to a complete basis.", "thermal_terms": "An ideal gas at 1 bar, of rigid rotors with PBE0-D3(BJ)'s unscaled harmonic vibrations. The entropy of modes under about 100 cm⁻¹ is damped by Grimme's formula. Only one conformer counts, so entropies and free energies of floppy molecules are rough. All the methods share these terms, and the spin–orbit shift.", "charges_and_bond_orders": "Intrinsic charges and spin populations come from the DFT code's own form of intrinsic atomic orbitals, and bond orders are Wiberg–Mayer indices in similar orbitals.", "spin_orbit_coupling": "Its shift is that of self-consistent two-component PBE0, in a triple-zeta basis with spin–orbit core potentials on heavy atoms. A light degenerate radical has its first-order lowering instead, and a free F, Cl or Br atom has its hydride's shift plus that lowering (an atom's from the DFT code's built-in PBE atom)."}, "check_against_measurements": "This reaction counts as unchecked, as the check had too few cases like it. On 30 measured transition metals' bond enthalpies (nearly all to F, Cl or methyl, and none of them to Zr or Hf), ωB97M-V is off by a mean of 18 kJ/mol (4.8%), and passes the marks that were set beforehand.", "check_of_the_search": "Of 139 random reactions that were searched again, with 2.5 times the effort and other random starts, 0 of 263 species and 2 of 32 saddles came out over 4 kJ/mol lower. The largest fall in a barrier was 41 kJ/mol (13%). The reaction enthalpies moved by a mean of 0.1 kJ/mol (0.04%). That leaves out 1 whose repeat hadn't ended.", "products_less_reactants": {"enthalpy_at_298_K_kJ_per_mol": {"ωB97M-V": 483.1, "PBE0-D3(BJ)": 470.1, "r²SCAN-D4": 468.1, "ωB97M(2)": 489.7, "CCSD(T)": 494.4}, "agreement": "The 5 values agree on its sign. They span 26 kJ/mol, or 5% of ωB97M-V's.", "its_parts_kJ_per_mol": {"ωB97M-V electronic energy": 493.9, "spin–orbit shift": -0.5, "PBE0-D3(BJ) zero-point energy": -11.7, "heating to 298 K": 1.3}, "PBE0-D3(BJ)_entropy_at_298_K_J_per_mol_K": 217, "ωB97M-V_Gibbs_energy_at_1_bar_kJ_per_mol": {"298 K": 418, "500 K": 372, "700 K": 327}, "D3(BJ)_dispersion's_part_of_PBE0's_value_kJ_per_mol": 25.5}, "the_broken_bond_in_PBE0-D3(BJ)": {"ligand": "OiPr", "distances_Å": {"Ta–O": 1.897}, "bond_order": 0.93, "relaxed_force_constant_N_per_m": 391, "ligand's_intrinsic_charge_e": -0.37, "ligand's_Bader_charge_e": -0.61, "electronic_energy_to_part_the_unrelaxed_fragments_kJ_per_mol": 504, "their_relaxation_afterwards_kJ_per_mol": {"the rest": -18, "the ligand": -5}}, "ceilings_on_the_rate": {"method": "A rough ceiling, as no path was searched: the equilibrium constant, times the rate at which the two products would rejoin if every collision of hard spheres 5 Å across did so, and at most kT/h. A barrier to rejoining, a change of spin or the need to line up makes the real rate lower, perhaps by powers of ten. It's the forward rate alone, in the high-pressure limit, so a small molecule at a reactor's pressure can be far slower, and a surface far faster. The rates aren't checked against measurements, and an error of 10 kJ/mol changes one 8-fold at 300 °C. The methods share their entropies, whose error can be tenfold too, and isn't in the spread.", "200 °C": {"log10_of_the_rate_per_s": {"ωB97M-V": -32.0, "PBE0-D3(BJ)": -30.6, "r²SCAN-D4": -30.4, "ωB97M(2)": -32.8, "CCSD(T)": -33.3}, "spread_across_methods_in_powers_of_ten": 2.9, "in_ωB97M-V": {"set_by": "the products' parting", "ΔH_kJ_per_mol": 482, "log10_of_the_prefactor_of_exp(−ΔH/RT)_per_s": 21.1}}, "300 °C": {"log10_of_the_rate_per_s": {"ωB97M-V": -22.7, "PBE0-D3(BJ)": -21.5, "r²SCAN-D4": -21.4, "ωB97M(2)": -23.3, "CCSD(T)": -23.7}, "spread_across_methods_in_powers_of_ten": 2.4, "in_ωB97M-V": {"set_by": "the products' parting", "ΔH_kJ_per_mol": 480, "log10_of_the_prefactor_of_exp(−ΔH/RT)_per_s": 21.1}}, "400 °C": {"log10_of_the_rate_per_s": {"ωB97M-V": -16.2, "PBE0-D3(BJ)": -15.2, "r²SCAN-D4": -15.0, "ωB97M(2)": -16.7, "CCSD(T)": -17.0}, "spread_across_methods_in_powers_of_ten": 2.0, "in_ωB97M-V": {"set_by": "the products' parting", "ΔH_kJ_per_mol": 479, "log10_of_the_prefactor_of_exp(−ΔH/RT)_per_s": 21.0}}}, "species": [{"species": "Ta(NEt)(OiPr)3", "name": "(ethylimido)triisopropoxotantalum", "formula": "C11H26NO3Ta", "spin": "singlet", "starts_relaxed": {"by the learned potential": 68, "by DFT, until clearly higher": 2}, "in_PBE0-D3(BJ)": {"bonds_to_the_centre": [{"ligand": "NEt", "count": 1, "distances_Å": {"Ta–N": 1.77}, "bond_order": 1.95, "relaxed_force_constant_N_per_m": 754, "ligand's_intrinsic_charge_e": -0.51}, {"ligand": "OiPr", "count": 3, "distances_Å": {"Ta–O": 1.896}, "bond_order": 0.93, "relaxed_force_constant_N_per_m": 391, "ligand's_intrinsic_charge_e": -0.36}], "angles_degrees": {"N–Ta–O": [108, 109, 111], "O–Ta–O": [109, 110]}, "centre's_charge_e": {"intrinsic": 1.6, "Bader": 2.75}, "dipole_moment_D": 1.25, "highest_filled_level_eV": -6.76, "orbital_gap_eV": 6.53, "zero_point_energy_kJ_per_mol": 959.9, "entropy_at_298_K_J_per_mol_K": 666, "strongest_harmonic_infrared_bands_[cm⁻¹,km/mol]": [[549, 211], [1023, 389], [1170, 767], [1383, 148], [3132, 217]], "atoms_Å": "Ta 0.000 0.000 0.000; C -1.245 3.619 -1.321; C -1.859 2.557 -0.422; N -1.013 1.433 -0.236; H -1.926 4.463 -1.446; H -0.311 3.991 -0.896; H -1.026 3.205 -2.308; H -2.101 3.005 0.551; H -2.817 2.234 -0.852; C 2.647 2.533 0.349; C 2.707 1.434 -0.692; C 2.391 1.939 -2.085; O 1.823 0.391 -0.345; H 2.878 2.135 1.338; H 3.361 3.326 0.119; H 1.643 2.965 0.376; H 3.713 0.997 -0.692; H 3.103 2.709 -2.390; H 2.435 1.123 -2.807; H 1.387 2.368 -2.107; C -2.972 -1.536 -1.429; C -1.620 -1.612 -2.110; C -1.508 -0.644 -3.271; O -0.593 -1.368 -1.172; H -3.141 -0.524 -1.051; H -3.774 -1.783 -2.128; H -3.018 -2.231 -0.590; H -1.463 -2.632 -2.478; H -1.652 0.379 -2.915; H -0.523 -0.715 -3.734; H -2.264 -0.860 -4.029; C -2.388 -0.349 2.735; C -0.895 -0.232 2.967; C -0.492 1.158 3.418; O -0.192 -0.583 1.794; H -2.646 -1.354 2.399; H -2.701 0.365 1.969; H -2.941 -0.138 3.653; H -0.595 -0.957 3.733; H -0.775 1.890 2.657; H -0.987 1.421 4.355; H 0.587 1.214 3.568"}}, {"species": "Ta(NEt)(OiPr)2", "name": "(ethylimido)diisopropoxotantalum", "formula": "C8H19NO2Ta", "spin": "doublet", "⟨S²⟩_in_ωB97M-V": 0.754, "starts_relaxed": {"by the learned potential": 60, "by DFT, until clearly higher": 2}, "in_PBE0-D3(BJ)": {"bonds_to_the_centre": [{"ligand": "NEt", "count": 1, "distances_Å": {"Ta–N": 1.769}, "bond_order": 2.0, "relaxed_force_constant_N_per_m": 741, "ligand's_intrinsic_charge_e": -0.49}, {"ligand": "OiPr", "count": 2, "distances_Å": {"Ta–O": 1.889}, "bond_order": 0.96, "relaxed_force_constant_N_per_m": 398, "ligand's_intrinsic_charge_e": -0.36}], "angles_degrees": {"N–Ta–O": [116, 117], "O–Ta–O": [124]}, "centre's_charge_e": {"intrinsic": 1.21, "Bader": 2.17}, "centre's_intrinsic_spin_population": 1.09, "dipole_moment_D": 0.71, "highest_filled_level_eV": -5.3, "orbital_gap_eV": 3.65, "zero_point_energy_kJ_per_mol": 700.3, "entropy_at_298_K_J_per_mol_K": 583, "strongest_harmonic_infrared_bands_[cm⁻¹,km/mol]": [[1032, 275], [1174, 532], [1194, 118], [1375, 206], [3132, 188]], "atoms_Å": "Ta 0.000 0.000 0.000; C 3.945 0.002 -0.686; C 2.745 0.091 -1.616; N 1.508 0.096 -0.919; H 3.899 -0.912 -0.091; H 4.880 -0.002 -1.251; H 3.960 0.852 -0.001; H 2.767 -0.750 -2.321; H 2.824 1.000 -2.226; C 1.469 -2.225 2.697; C 0.925 -0.830 2.934; C 2.027 0.182 3.169; O 0.138 -0.438 1.832; H 2.038 -2.569 3.563; H 0.656 -2.929 2.515; H 2.128 -2.224 1.826; H 0.261 -0.849 3.806; H 1.608 1.177 3.324; H 2.616 -0.086 4.049; H 2.692 0.218 2.303; C -1.875 0.780 -3.164; C -2.157 -0.421 -2.284; C -1.637 -1.709 -2.890; O -1.581 -0.227 -1.011; H -0.797 0.885 -3.315; H -2.249 1.693 -2.700; H -2.353 0.666 -4.139; H -3.239 -0.508 -2.132; H -0.557 -1.639 -3.038; H -2.109 -1.900 -3.855; H -1.842 -2.553 -2.231"}}, {"species": "OiPr", "name": "isopropoxyl radical", "formula": "C3H7O", "smiles": "CC(C)[O]", "spin": "doublet", "⟨S²⟩_in_ωB97M-V": 0.754}], "run_times": ["search over shapes, conformers and spins, with the learned potential OrbMol-v2, 3 runs (11 to 42 atoms): 14 to 826 s each on 4 vCPUs (AMD EPYC).", "PBE0-D3(BJ) relaxations and vibrations, in the DFT code, 2 runs (31 to 42 atoms): 979 to 1,387 s each on 16 vCPUs (AMD EPYC, Intel Xeon).", "single points in four functionals, with PBE0's charges and bond orders, in the DFT code, 2 runs (31 to 42 atoms): 327 to 465 s each on 16 vCPUs (AMD EPYC).", "PBE0-D3(BJ) relaxations and vibrations, in the DFT code (11 atoms): 35 s on 4 vCPUs (AMD EPYC).", "single points in four functionals, with PBE0's charges and bond orders, in the DFT code (11 atoms): 49 s on 4 vCPUs (AMD EPYC).", "PBE0 single points without and with spin–orbit coupling, in the DFT code, 2 runs (31 to 42 atoms): 51 to 166 s each on 16 vCPUs (AMD EPYC).", "CCSD(T) in a triple-zeta basis, and MP2 in a quadruple-zeta one, in the DFT code, 2 runs (31 to 42 atoms): 224 to 524 s each on one H200.", "PBE0 single points without and with spin–orbit coupling, in the DFT code (11 atoms): 33 s on 4 vCPUs (AMD EPYC).", "CCSD(T) in a triple-zeta basis, and MP2 in a quadruple-zeta one, in the DFT code (11 atoms): 95 s on 8 vCPUs (AMD EPYC).", "PBE0-D3(BJ) single points of the two unrelaxed fragments, in the DFT code (31 atoms): 34 s on 16 vCPUs (AMD EPYC)."]}